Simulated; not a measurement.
{"formula": "GeO2", "space_group": "P3_121", "property": "doping limits", "method": {"name": "r²SCAN supercells of the charged native defects, at one k-point, corrected for their size, and set against HSE06's band edges, with the energies of some that come near setting a limit from a larger supercell of 162 atoms", "program": "VASP 6.6.1, with our DFT code for the band edges and the permittivity, and pydefect 0.10.1 for the correction", "known_error": "Where two crystals' limits differed by 0.75 eV or more, the one with the lower value had reached the higher measured carrier density in 26 of 26 p-type pairs, mostly against three oxides, and 36 of 47 n-type ones, and in wide gaps the limits can be too hopeful by 0.7 eV or more."}, "notes": ["The limits are from vacancies of Ge and O; interstitial Ge and O; the antisites O on Ge and Ge on O. Net charges are in brackets, with any spin. With its electrons paired, each is taken at its usual charges, or, if it has none, at growing charges of both signs, up to one that is too great for it, and beyond 4 only as far as its ions' full charges lead. Unpaired electrons are tried where one of those states has a level for them. A listed state needn't be the defect's stable one anywhere in the gap, and at a high charge may include carriers that the host traps beside it. The supercell has 72 atoms, and its images lie 10.0 Å apart. There, at one mean-value k-point, away from Γ, VASP relaxed 55 defect structures with PBEsol, and then, with r²SCAN, each defect's best at each charge that it held. A relaxation stops, often at its first step in the second functional, once it is predicted to gain under 4 meV more in the first or 8 meV in the second, and that gain is counted. One that runs out of steps may have up to 50 meV left. The size correction (after Kumagai and Oba) uses a static permittivity of 5.9 to 6.0 by axis.", "A limit is the Fermi level at which the first of these native defects costs nothing, and says nothing of whether a dopant dissolves or is shallow.", "The remaining notes are on the crystal's structure and ground state.", "A real form can lie above another if it is made at high pressure or temperature. DFT can also misrank two forms, as r²SCAN puts rutile above anatase, and hcp Co above bcc.", "The gap in r²SCAN is typically 20 to 30% too narrow, by our tests."], "caution": "Some of these results are doubtful; see the notes after them.", "values": {"host_band_gap_eV": 5.46, "p_type_limit_above_valence_band_eV": 1.39, "n_type_limit_below_conduction_band_eV": null, "growth_for_these_limits": "the best for each doping", "are_only_lower_bounds": true}, "structure": {"cell": {"a": 4.988, "c": 5.676}, "sites": [["Ge", "3a", 0.4511, 0, "1/3"], ["O", "6c", 0.093, 0.6969, 0.4233]], "relaxed_in": "r²SCAN", "starting_structure": "a measured one from the Crystallography Open Database"}, "ground_state": {"method": "r²SCAN", "program": "our DFT code", "energy_above_hull_meV_per_atom": 58, "magnetic_order": "none"}, "notes_on_the_results": {"notes": ["Aligned by the mean electrostatic potential, HSE06's valence-band top lies 0.86 eV below r²SCAN's, and its conduction-band bottom 0.37 eV above r²SCAN's, whose gap is 4.23 eV with the supercell's settings. The chemical potentials are bounded by the crystal's competing phases, calculated in our DFT code with r²SCAN at 0 K, and by O₂ at 1000 K and 1 bar, with free energies from CODATA and the NIST-JANAF tables. Any lower form of its own formula is ignored.", "With r²SCAN, VASP also relaxed the defects that come within 0.2 eV of setting the p-type limit in a larger supercell, of 162 atoms whose images lie 14.3 Å apart, and corrected them likewise. That changed their energies by +0.10 eV for the O vacancy (2+). The results include those changes, while the structures and the other defects' energies are the first cell's. The first cell alone gave a p-type limit of 1.44 eV. In our tests, doubling the cell once more moved such defects' pinning levels by 0.03 eV on average, either way, and by 0.16 at most.", "p-type limit: 1.39 eV, counted from the valence-band top into the gap. With the Fermi level there, the O vacancy (2+) costs nothing. This is in the growth that favours p-type doping most, with chemical potentials, counted from the elements at 0 K, of −3.08 eV for Ge and −1.10 eV for O, in equilibrium with O₂ gas at 1000 K and 1 bar.", "In that growth, with the Fermi level at the valence-band top, the formation energies, in the order in which the donors would pin it, are −2.78 eV for the O vacancy (2+), −4.10 eV for Ge on O (4+), −4.07 eV for interstitial Ge (4+), −2.57 eV for interstitial Ge (3+, spin 1/2), −3.58 eV for Ge on O (5+, spin 1/2), −1.01 eV for interstitial Ge (2+), −0.30 eV for Ge on O (3+, spin 1/2), 1.40 eV for Ge on O (2+), 6.80 eV for O on Ge (2+, spin 1), 5.23 eV for Ge on O (+, spin 1/2) and 7.19 eV for O on Ge (+, spin 1/2). Where a defect costs more at a greater charge, by these energies it never takes that charge with the Fermi level in the gap. For Ge on O (6+) there is only a rough estimate from PBEsol, by which it would pin the Fermi level later. Around the O vacancy (2+), one Ge atom nearby moves 1.3 Å away from the site, and then has 4 O at 1.74 to 1.93 Å, while one other Ge atom moves 1.2 Å away from the site.", "n-type limit: not settled, since the whole cell rearranged around the Ge vacancy (4−), which might pin first. The structures that did settle put it at −0.69 eV or more, counted from the conduction-band bottom into the gap. Only with the Fermi level at that value would interstitial O (2−) cost nothing. This is with chemical potentials, counted from the elements at 0 K, of 0.00 eV for Ge and −2.64 eV for O, in equilibrium with elemental Ge.", "In that growth, with the Fermi level at the conduction-band bottom, the formation energies, in the order in which the acceptors would pin it, are 1.37 eV for interstitial O (2−), 2.42 eV for Ge on O (2−), 2.35 eV for Ge on O (−, spin 1/2), 2.90 eV for interstitial O (−, spin 1/2), 9.01 eV for O on Ge (2−) and 10.72 eV for O on Ge (−, spin 1/2). Where a defect costs more at a greater charge, by these energies it never takes that charge with the Fermi level in the gap. For O on Ge (4−) and O on Ge (6−) there is only a rough estimate from PBEsol, by which each would pin the Fermi level later. Interstitial O (2−) has 2 Ge at 1.82 to 1.85 Å.", "HSE06 often falls short in a gap this wide. DD-RSH-CAM, a hybrid whose exact exchange follows the crystal's screening in r²SCAN, puts the band edges 7.9 eV apart, by our DFT code and without spin–orbit coupling. In oxides that is often 0.5 eV or more too wide. With its edges in place of HSE06's, the same defects would give a p-type limit of 3.12 eV. That can't be trusted across so large a difference, but the limits from HSE06 are probably too hopeful.", "O on Ge (4+) and O on Ge (3+) are left out, since each doesn't hold that charge here, and takes electrons from the valence band or from distant atoms. Ge on O (4−) and Ge on O (3−) are left out, since each doesn't hold that charge here, and gives electrons to the conduction band or to distant atoms. Whether a defect holds a charge was tested only in PBEsol or r²SCAN, so a state that is left out might be held with the Fermi level between r²SCAN's band edge and HSE06's. A hole or an electron in a wide orbital that is made of a band's own states is taken to move with that band's edge from r²SCAN to HSE06. The formation energies above include that change, which is 0.37 eV for Ge on O (3+, spin 1/2).", "The remaining notes are on the crystal's structure and ground state.", "The crystal lies 58 meV per atom above another structure of this formula, one from the Materials Project in space group P4_2/mnm."]}, "run_times": {"this_property": ["Our DFT code, r²SCAN single point (9 atoms, 100 k-points): 4 s on 4 vCPUs (AMD EPYC).", "Our DFT code, HSE06 single point with band energies (9 atoms, 4×4×4 k-mesh, bands at 3 k-points): 20 s on 16 vCPUs (AMD EPYC).", "Our DFT code, r²SCAN single point with band energies (9 atoms, 144 k-points, bands at 4 k-points): 5 s on 4 vCPUs (AMD EPYC).", "Our DFT code, r²SCAN DFPT Γ-point phonons, permittivity and Born charges with their ground state (9 atoms, 100 k-points, 100-point k-mesh for the density and further k-points of its own for the field's response): 9 s on 16 vCPUs (AMD EPYC).", "pydefect, finite-size charge corrections, 76 runs: 2 to 3 s each on 4 vCPUs, summing to 3.2 min.", "Our DFT code, r²SCAN DFPT permittivity and Born charges with their ground state (9 atoms, 100 k-points, 100-point k-mesh for the density and further k-points of its own for the field's response): 11 s on 4 vCPUs (AMD EPYC).", "Our DFT code, RPA@r²SCAN dielectric matrix at one q-point with its ground state (9 atoms, 9 k-points, 1,098 empty bands, 150 eV screening cutoff): 22 s on 16 vCPUs (AMD EPYC).", "Our DFT code, DD-RSH-CAM single point (9 atoms, 4×4×4 k-mesh): 15 s on 16 vCPUs (AMD EPYC).", "Our DFT code, DD-RSH-CAM's screened stand-in single point with band energies (9 atoms, 4×4×4 k-mesh, bands at 3 k-points): 26 s on 16 vCPUs (AMD EPYC).", "Its runs, timed or not, include those on the perfect crystal, and any on an element, but not those behind its hull of competing phases."]}}